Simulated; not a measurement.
{"formula": "RbMnO2", "space_group": "P-1", "property": "surface energy and band edges", "of": {"face": "(1 1 0)", "termination": "Rb, with Rb at 0.94 Å and Rb at 1.14 Å beneath it as cut"}, "method": {"name": "r²SCAN+U (U = 1.7 eV on Mn) on a slab, with HSE06 for the band edges that are marked so", "program": "dft", "known_error": "Magnets with a gap are untested, and on ten faces of other crystals ionisation energies were on average 0.8 eV too low in r²SCAN and 0.4 eV off in HSE06, and up to 1.7 and 1.1 too low. No slab in those tests had a U."}, "notes": ["The slab was started in the crystal's magnetic order, and no other was tried at the face.", "The band edges are the crystal's own, and leave out the face's states in the gap.", "The moments are sizes, for each element's outermost atoms, however deep those lie. Each is within a sphere whose radius is about 0.4 of its atom's shortest bond, so a change in that bond at the face changes the value by that alone.", "The cut breaks 18.3 Rb–O (2.78 to 3.33 Å) bonds per nm², for the two new faces together.", "In the slab's middle, the orbitals that have a U started from the crystal's own filling. Near its faces they went on from a thinner slab's, which had started from that too. The free atoms were slightly shaken. The outer ions' other fillings weren't searched, and one may lie lower.", "The slab is bare and stoichiometric. A learned potential (PET-OMat) chose its cut and starting positions, from which r²SCAN+U relaxed it, with its middle held. A reconstruction may have been missed.", "The remaining notes are on the crystal's structure and ground state.", "In our tests on oxides, the gap in r²SCAN with a U missed measured ones by 0.5 eV on average, and was about as often too wide as too narrow.", "r²SCAN+U can choose the wrong magnetic order, or give one to a crystal that really has none."], "caution": "Some of these results are doubtful; see the notes after them.", "structure": {"cell": {"a": 6.564, "b": 7.725, "c": 8.498, "alpha": 77.54, "beta": 88.49, "gamma": 78.83}, "sites": [["Rb", "2i", 0.0191, 0.457, 0.2673], ["Rb", "2i", 0.1535, 0.1113, 0.6185], ["Rb", "2i", 0.1724, 0.1291, 0.0288], ["Mn", "2i", 0.4016, 0.6729, 0.0487], ["Mn", "2i", 0.404, 0.6764, 0.3816], ["Mn", "2i", 0.4156, 0.6777, 0.7144], ["O", "2i", 0.2128, 0.763, 0.2007], ["O", "2i", 0.2277, 0.7686, 0.5365], ["O", "2i", 0.2284, 0.7772, 0.8626], ["O", "2i", 0.3888, 0.3807, 0.4464], ["O", "2i", 0.3897, 0.382, 0.1075], ["O", "2i", 0.3968, 0.3734, 0.7794]], "relaxed_in": "r²SCAN+U (U = 1.7 eV on Mn)", "starting_structure": "a calculated one from the Materials Project", "slab": {"atoms": 144, "thickness_A": 16.2, "surface_cell": {"a": 11.4, "b": 13.44, "gamma": 85.9}}}, "values": {"surface_energy_J_per_m2": 0.4, "ionisation_energy_eV": 2.43, "electron_affinity_eV": -0.31, "ionisation_energy_hse06_eV": 3.16, "electron_affinity_hse06_eV": -0.6, "filled_surface_states_above_valence_top_eV": 0.33, "tensile_surface_stress_averaged_over_directions_N_per_m": 0.3, "outer_atoms_move_out_from_slab_middle_A": {"Rb": 0.17}, "moment_within_spheres_of_topmost_atoms_μB": {"Mn": 3.24}, "their_moment_within_spheres_in_the_crystal_μB": {"Mn": 3.24}}, "ground_state": {"method": "r²SCAN+U", "program": "dft", "energy_above_hull_meV_per_atom": 0, "magnetic_order": "antiferromagnetic"}, "notes_on_the_results": {"notes": ["Relaxing moves Rb atoms by up to 1.5 Å, so the values are of a face that has rearranged, and may no longer end as it was cut.", "The slab's lowest empty level lies 0.7 eV below the crystal's conduction band. It isn't counted as a state of the face, since it is bound by under 0.7 eV, if at all, and so probably spreads into the vacuum.", "In HSE06 the crystal and the slab may have their open shells in different states, so its band edges are less sure.", "Another cut of this face gives 0.42 J/m²."]}, "run_times": {"this_property": ["The learned potential PET-OMat, first guess at the structure, which DFT may not use (48 atoms): 19 s on 4 vCPUs (AMD EPYC).", "The learned potential PET-OMat, screening and relaxations of candidate slabs, 4 runs: from 3.2 min (at most 96 atoms, 1 face) to 13 min (at most 200 atoms, 7 faces) on 16 vCPUs (AMD EPYC), summing to 27 min.", "r²SCAN+U relaxation in a fixed cell, 11 runs (spin-polarised): from 63 s (48 atoms, 16 k-points, 5 steps) to 8.3 min (144 atoms, 4 k-points, cell with vacuum, 6 steps) on 16 vCPUs (AMD EPYC), summing to 39 min.", "r²SCAN+U single point, 15 runs (spin-polarised): from 18 s (48 atoms, 20 k-points) to 3.9 min (144 atoms, 6 k-points, cell with vacuum) on 16 vCPUs, summing to 25 min.", "r²SCAN+U single point with band energies, 5 runs (spin-polarised): from 13 s (48 atoms, 12 k-points, bands at 1 k-point) to 12 min (144 atoms, 6 k-points, bands at 17 k-points, cell with vacuum) on 16 vCPUs (AMD EPYC), summing to 42 min.", "HSE06 single point with band energies (48 atoms, 12 k-points, bands at 6 k-points, spin-polarised): 1.8 min on 32 vCPUs (AMD EPYC).", "HSE06 single point, 4 runs (96 atoms, spin-polarised, cell with vacuum): from 43 min (2 k-points) to 6.0 h (4 k-points) on 32 vCPUs, summing to 9.1 h.", "Together these used 327 vCPU-hours.", "These runs were for 4 cuts of its faces together."]}}